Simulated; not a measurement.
{"formula": "Ca2Bi", "space_group": "P4/nmm", "property": "optical response and colour of a metal", "method": {"name": "r²SCAN+rVV10", "program": "dft", "known_error": "In our tests on 21 metals, its reflectance near 633 nm missed the measured one by 4 percentage points in the median, but by 19 to 28 in copper, TiN and AuAl₂, and in an earlier test by 38 in VN."}, "notes": ["The spectrum is that of independent particles, without local fields or spin–orbit coupling. The free electrons' damping isn't calculated, but taken as 0.1 eV. The transitions between bands are smeared by 0.1 eV, and their lifetimes, which would smooth peaks and dips, are left out.", "A reflectance is a flat surface's at normal incidence, and the colour is that of its mirror reflection in daylight. They and ε are means over polarisations. The film is free-standing and has that mean ε, and the sunlight is AM1.5G. The sphere is far smaller than the wavelength, and a value for a range is a mean over photon energy.", "These are the figures of the magnetic order that is given, and can change much with that order. The plasma energy and colour can be far off if the moments are false.", "The lowest plasmon is taken as the first energy at which ε₁ rises through zero with an ε₂ under 2, or under 5 if that zero is sharp. The strongest peak of energy loss can lie far higher. Over 8 eV ε₁ often grazes zero, so the plasmon can be many eV wide, and another zero could have counted. Its energy hasn't been tested against measurement."], "caution": "The crystal's structure or ground state is in some doubt; see the notes after the results.", "structure": {"origin_choice": 2, "cell": {"a": 4.751, "c": 8.591}, "sites": [["Ca", "2a", 0.75, 0.25, 0], ["Ca", "2c", 0.25, 0.25, 0.352], ["Bi", "2c", 0.25, 0.25, 0.7284]], "relaxed_in": "r²SCAN+rVV10", "starting_structure": "a calculated one from the Alexandria database"}, "values": {"unscreened_plasma_energy_of_free_electrons_eV": 1.31, "least_unscreened_plasma_energy_over_polarisations_eV": 1.16, "polarisation_of_plasmon_and_onset": "along c", "lowest_plasmon_eV": 12.28, "interband_onset_eV": 0.88, "reflectance_percent": {"450 nm": 41, "550 nm": 35, "633 nm": 33, "650 nm": 32}, "permittivity_at_633_nm": {"ε1": 10, "ε2": 6.3}, "interband_ε2": {"0.5 eV": 0.27, "0.75 eV": 1.1, "1 eV": 3.8, "1.25 eV": 7.0, "1.5 eV": 5.7, "2 eV": 6.3, "3 eV": 20, "5 eV": 5.5}, "colour_CIELAB": {"L*": 65, "a*": 3, "b*": -8, "C*": 8}, "sunlight_absorbed_by_an_opaque_piece_percent": 65, "daylight_through_a_10_nm_film_percent": 43, "width_of_hyperbolic_range_eV": 0.02, "absorption_of_a_small_sphere_in_water_um2_per_um3": {"400 to 700 nm": 7.5, "700 to 1350 nm": 3.2}, "mean_interband_ε2_from_800_to_2500_nm": 3.8}, "ground_state": {"method": "r²SCAN+rVV10", "program": "dft", "energy_above_hull_meV_per_atom": 56, "magnetic_order": "ferromagnetic", "kind_of_order_is_decided_in_this_method": false}, "notes_on_the_results": {"notes": ["The free electrons' plasma energy is 1.31 eV (1.2 across c and 1.6 along c). The plasmon is given for light polarised along c, where the crystal conducts best. That polarisation's ε₁ first rises through zero at 0.44 eV, but with an ε₂ of 2.8 that is too damped to count as a plasmon. With such a loss a zero counts only if its width is under a fifth of its energy, and this one's width is 0.09 eV, which depends on the assumed damping. The lowest zero that is sharp, or has little loss, is the plasmon at 12.28 eV.", "Up to 8 eV, the mean ε₂ of the transitions between bands has local peaks of 20 at 3.0 eV and 6.7 at 5.5 eV. For light polarised along c, the ε₂ of the transitions between bands first reaches 1 at 0.88 eV. A clear window, in which it stays under 1 just above the plasmon, is looked for only where the plasmon lies under 5 eV.", "At 633 nm, depending on the polarisation, it reflects 33% across c and 31% along c, a contrast of 2 points.", "Between 0.5 and 5 eV, a small sphere of it in water absorbs with its most prominent peak at 4.71 eV, where its cross-section for each volume is 81 μm² per μm³ and ε is −1.1 + 4.6i for the polarisation that absorbs most. The sphere's plasmon needs ε₁ near −3.5 and a small ε₂.", "From 4.88 eV to 5.67 eV, ε₁ is negative for one polarisation and positive for another, and that is the widest of several such stretches. But to count as hyperbolic it has to be larger in size than ε₂ in both, and no such range is 0.05 eV wide. Within that stretch it comes nearest at 5.39 eV, where ε is −1.9 + 7.0i across c and 1.6 + 6.0i along c.", "The remaining notes are on the crystal's structure and ground state.", "The crystal lies 56 meV per atom above another structure of this formula, one from the Materials Project in space group I4/mmm.", "The magnetic order is undecided, since the lowest states are too close to rank with confidence. DFT often gives a metal weak moments that the real one lacks, so this one's may not be real."]}, "run_times": {"this_property": ["r²SCAN+rVV10 single point with independent-particle optics (6 atoms, 512 k-points, 73 empty bands, k·p interpolation between the k-points, spin-polarised): 5.2 min on 16 vCPUs (AMD EPYC)."]}}